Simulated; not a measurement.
{"formula": "MgV4O10", "space_group": "Pmm2", "property": "effective masses", "method": {"name": "r²SCAN+U without spin–orbit coupling or phonons, as the bare bands' conductivity masses, averaged over each edge's carriers at 300 K", "program": "The DFT code and BoltzTraP2 26.3.1"}, "notes": ["A carrier's mass is the harmonic mean over directions.", "The distance to the next band is the least at one k-point, among the states within 0.1 eV of the edge.", "The moments are held in their order, which a real crystal may have lost at 300 K. Another order, even of nearly the same energy, can halve or double a heavy mass.", "Values are capped at 50 mₑ. A heavier mass is only rough, and the interpolation's noise can make it far too light.", "These masses can depend strongly on the U, and with the same U two codes differed by a quarter in one of our tests. Real carriers in such a crystal may hop as small polarons, which are left out.", "The remaining notes are on the crystal's structure and ground state.", "r²SCAN+U can choose the wrong magnetic order, or give one to a crystal that really has none.", "A U can give moments to a compound with one d electron that really has none, as it does the metal SrVO₃, and VO₂, whose ions really pair."], "caution": "Some of these results are doubtful; see the notes after them.", "structure": {"cell": {"a": 3.497, "b": 11.318, "c": 4.671}, "sites": [["Mg", "1a", 0, 0, 0], ["V", "2g", 0, 0.3481, 0.1614], ["V", "2h", 0.5, 0.1529, 0.4155], ["O", "1b", 0, 0.5, 0.2568], ["O", "1c", 0.5, 0, 0.2438], ["O", "2g", 0, 0.1726, 0.2543], ["O", "2g", 0, 0.3461, 0.8241], ["O", "2h", 0.5, 0.1201, 0.7577], ["O", "2h", 0.5, 0.3211, 0.2888]], "relaxed_in": "r²SCAN+U (U = 1 eV on V)", "starting_structure": "a calculated one from the Alexandria database"}, "values": {"electron_mass_mₑ": 4.7, "electron_masses_by_direction_mₑ": {"along a": 1.6, "along c": 34, "along b": "over 50"}, "electron_density_of_states_mass_mₑ": 7.3, "effective_density_of_conduction_states_at_300_K_per_cm3": 5e+20, "distance_to_the_next_conduction_band_of_its_spin_eV": 0.45, "hole_mass_mₑ": 9.0, "hole_masses_by_direction_mₑ": {"along a": 3.4, "along b": 47, "along c": "over 50"}, "hole_density_of_states_mass_mₑ": 9.1, "effective_density_of_valence_states_at_300_K_per_cm3": 6.9e+20, "distance_to_the_next_valence_band_of_its_spin_eV": 0.23}, "ground_state": {"method": "r²SCAN+U", "program": "dft", "energy_above_hull_meV_per_atom": 87, "magnetic_order": "antiferromagnetic"}, "notes_on_the_results": {"notes": ["Electrons: 1.65 mₑ along a, 33.6 along c and 2100 along b, with a harmonic mean of 4.72. Their density-of-states mass, with all bands and valleys, is 7.33 mₑ. At the edge's own wavevector, the next band of its spin lies 0.59 eV higher. Among the states within 0.1 eV of the edge, that vertical distance falls to about 0.45 eV.", "Holes: 3.41 mₑ along a, 46.6 along b and 54 along c, with a harmonic mean of 9.01. Their density-of-states mass, with all bands and valleys, is 9.08 mₑ. At the edge's own wavevector, the next band of its spin lies 0.47 eV lower. Among the states within 0.1 eV of the edge, that vertical distance falls to about 0.23 eV.", "The gap of these bands, 0.32 eV, is well under HSE06's, 1.64, but HSE06 can overstate the gaps of such compounds, so either may be the nearer.", "The real crystal may be a metal, without these band edges.", "The magnetic cell is twice as large as the crystal's primitive cell. That folds the bands, so the next band can be the same one, brought from another wavevector.", "The remaining notes are on the crystal's structure and ground state.", "Another structure of this formula, one from the Materials Project in space group P-1, lies 67 meV per atom below the crystal."], "on_the_method": {"known_error": "We have no test on magnets or on bands as narrow as its electrons' and holes', whose masses depend strongly on the functional and the U, and whose real carriers often hop as small polarons."}}, "run_times": {"this_property": ["r²SCAN+U single point with band energies, 5 runs (30 atoms, 96 k-points, spin-polarised): from 52 s (bands at 39 k-points) to 3.9 min (bands at 320 k-points) on 16 vCPUs (AMD EPYC), summing to 12 min.", "BoltzTraP2, band interpolation and Boltzmann transport (30 atoms, 8 bands, 272 irreducible k-points): 6 s on 4 vCPUs (AMD EPYC).", "Together these used 3.2 vCPU-hours."]}}